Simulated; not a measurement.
{"formula": "BaHfV2O8", "space_group": "P-3m1", "property": "elastic stiffness", "method": {"name": "r²SCAN, from the stresses under strains of about 1% with the atoms relaxed, at 0 K", "program": "dft", "known_error": "In our tests of r²SCAN on semiconductors and insulators without moments, the bulk modulus was typically 6% from the measured one (167 crystals), and the shear modulus 4%, mostly too high (57)."}, "notes": ["The constants are the independent ones, in Voigt's notation, with x along a and y in the plane of a and b.", "The first three moduli are a polycrystal's, as Hill's means of Reuss's and Voigt's bounds, and they give the sound speeds and the Debye temperature. The hydrostatic bulk modulus is a single crystal's, in the limit of zero pressure. The minimum conductivity is Cahill's estimate of what vibrations alone would carry in the same solid fully disordered, at high temperature, and isn't the crystal's.", "An elastically stable crystal can still have unstable vibrations.", "The values leave out spin–orbit coupling.", "The remaining notes are on the crystal's structure and ground state.", "In our tests on thirteen oxides of pentavalent V, the gap in r²SCAN was from 13% narrower than the measured one to 30% wider, and more often wider."], "structure": {"cell": {"a": 5.615, "c": 7.291}, "sites": [["Ba", "1a", 0, 0, 0], ["Hf", "1b", 0, 0, 0.5], ["V", "2d", "1/3", "2/3", 0.2482], ["O", "2d", "1/3", "2/3", 0.0231], ["O", "6i", 0.1644, 0.8356, 0.3215]], "relaxed_in": "r²SCAN", "starting_structure": "a calculated one, made by putting other elements into a structure from the Materials Project or the Crystallography Open Database and relaxing it with the learned potential PET-OMat"}, "values": {"bulk_modulus_GPa": 71.4, "shear_modulus_GPa": 31.2, "young_modulus_GPa": 81.6, "poisson_ratio": 0.31, "elastically_stable": true, "elastic_constants_GPa": {"C11": 138, "C12": 69.3, "C13": 37.6, "C33": 98.6, "C44": 28.5, "C14": 11.4}, "density_g_per_cm3": 4.55, "hydrostatic_bulk_modulus_GPa": 69.2, "bulk_modulus_bounds_GPa": [69.2, 73.6], "shear_modulus_bounds_GPa": [28.8, 33.5], "universal_anisotropy_index": 0.89, "bulk_over_shear_modulus": 2.29, "young_moduli_along_x_y_z_GPa": [88.9, 88.9, 84.9], "linear_compressibilities_along_x_y_z_per_TPa": [3.47, 3.47, 7.49], "longitudinal_sound_speed_km_per_s": 4.98, "transverse_sound_speed_km_per_s": 2.62, "mean_sound_speed_km_per_s": 2.93, "debye_temperature_K": 342, "minimum_lattice_thermal_conductivity_W_per_m_K": 0.87}, "ground_state": {"method": "r²SCAN", "program": "dft", "energy_above_hull_meV_per_atom": 0, "magnetic_order": "none"}, "run_times": {"this_property": ["r²SCAN relaxation in a fixed cell for the elastic constants, 4 runs (12 atoms, 100 k-points): from 12 s (4 steps) to 21 s (6 steps) on 16 vCPUs (AMD EPYC), summing to 61 s.", "r²SCAN relaxation in a fixed cell for the elastic constants (12 atoms, 100 k-points, 2 steps): 14 s on 4 vCPUs (AMD EPYC).", "Together these used 17 vCPU-minutes."]}}